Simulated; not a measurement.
{"formula": "C10H6Br2Cl2CuF2N2", "space_group": "P2_1/c", "property": "band gap", "method": {"name": "HSE06, without phonons or spin–orbit coupling", "program": "dft", "known_error": "In our tests on 44 magnetic insulators of 3d metals, HSE06 missed the measured gap, mostly an edge of absorption, by 0.7 eV on average, and was usually too wide."}, "notes": ["The least direct gap is taken within one spin.", "HSE06's band edges were sought on its k-mesh, at points where the ground state's bands lie at or near their edges, and where its own levels pointed to a narrower gap. So a place that symmetry doesn't fix is usually taken from those bands, and is only rough.", "Excitations within a partly filled d shell can absorb light far below this gap.", "Coordinates of k are in the reciprocal axes of the conventional cell.", "The remaining notes are on the crystal's structure and ground state.", "r²SCAN binds monovalent Cu in halides too weakly against divalent Cu and the metal, by 0.3 to 0.5 eV for each Cu atom in our tests against measurement. So it makes the real CuCl, CuBr and CuI unstable, and halides with less Cu too stable.", "r²SCAN+rVV10 can choose the wrong magnetic order, or give one to a crystal that really has none."], "caution": "The crystal's structure or ground state is in some doubt; see the notes after the results.", "structure": {"cell": {"a": 5.886, "b": 11.82, "c": 9.817, "beta": 104.26}, "sites": [["Cu", "2a", 0, 0, 0], ["C", "4e", -0.0021, 0.2285, 0.0956], ["C", "4e", 0.0502, 0.1573, 0.6141], ["C", "4e", 0.2205, 0.1132, 0.5533], ["C", "4e", 0.2617, 0.2014, 0.9597], ["C", "4e", 0.3269, 0.1863, 0.4781], ["N", "4e", 0.0962, 0.1606, 0.0184], ["H", "4e", 0.0395, 0.6055, 0.8242], ["H", "4e", 0.274, 0.0255, 0.5664], ["H", "4e", 0.3477, 0.1436, 0.9025], ["Br", "4e", 0.2153, 0.6586, 0.3151], ["Cl", "4e", 0.3129, 0.5413, 0.6797], ["F", "4e", 0.5015, 0.15, 0.4243]], "relaxed_in": "r²SCAN+rVV10", "starting_structure": "a measured one from the Crystallography Open Database"}, "values": {"band_gap_eV": 3.3, "gap_type": "between opposite spins", "valence_top_at": "Γ", "conduction_bottom_at": "near k = (0.1, 0.02, 0.18)", "least_direct_gap_eV": 3.51, "least_direct_gap_at": "Γ", "sizes_of_the_largest_moments_within_atomic_spheres_μB": {"Cu": 0.66}}, "ground_state": {"method": "r²SCAN+rVV10", "program": "dft", "energy_above_hull_meV_per_atom": 288, "band_gap_eV": 1.47, "magnetic_order": "ferromagnetic", "kind_of_order_is_decided_in_this_method": false}, "notes_on_the_results": {"notes": ["The valence top is in the majority spin, and the conduction bottom in the other.", "At their nearest, the two edges' k-points lie 0.18 Å⁻¹ apart.", "The remaining notes are on the crystal's structure and ground state.", "Its cell's c ends 6% shorter than in the measured structure from which it began. The calculation leaves out thermal and zero-point expansion.", "The magnetic order is undecided, since the lowest states are too close to rank with confidence."]}, "run_times": {"this_property": ["HSE06 single point with band energies (50 atoms, 12 k-points, bands at 7 k-points, spin-polarised): 91 s on 32 vCPUs (Intel Xeon)."]}}